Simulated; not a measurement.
{"material": "amorphous SiO₂/largely crystalline HfO₂ with an oxide layer of 50% Nb and 50% Ti", "family": "dipole layers between amorphous silica and largely crystalline hafnia", "design": {"dopant": "Nb", "codopant": "Ti", "share": 50}, "added_cations_1e14_per_cm2": {"Nb": 3.63, "Ti": 3.63}, "method": "Learned potentials made this structure. NEP89 quenched the two films, and PET-MAD relaxed them, and then, with every mass set to 25 u, melted the middle of the stack at 5000 K, held it at 3200 K for 4.5 ps, cooled it to 1400 K in 9 ps and then to 100 K, and relaxed it. r²SCAN at 500 eV (PAW, Γ point, dipole correction) then relaxed it for up to 12 steps, towards 0.12 eV/Å. Atoms tagged 0 stayed where the potentials put them, and those tagged 2 moved as one body. The undoped stacks' and crystalline oxides' values were calculated beforehand in the DFT code, with the same PAW files. A threshold shift is the vacuum step of a blank, which is the same stack with a layer of HfO₂, less this stack's.", "check_against_measurements": "This method missed its check: for six elements, differences between mean shifts were 0.32 V off, where 0.25 was allowed and predicting no change gives 0.44. That supports a large change's direction, and not its size. The other quantities are unchecked. No measured shift was compared for Nb. Measured with Ti alone, in other stacks: about +0.25 V for 1 nm of its oxide (Maeng et al., Applied Physics Letters 96, 082905, 2010).", "limits": "There is no silicon channel, gate metal or fixed charge, and the layer was put at the interface by hand. The potentials have no explicit long-range electrostatics. PET-MAD's energies favour large dipoles more than r²SCAN's do, so it probably exaggerates differences between layers. The slab's free faces can set its gap. The melt's height is fixed by an assumed volume for each oxide, which the added thickness mostly repeats.", "note": "This is one small glass. Its step scatters from glass to glass by 0.6 to 1.2 V, depending on the layer, so only the mean of many is a prediction. A state's shares are as the DFT code divides it among the atoms, and another division would give other shares.", "zero_of_the_shifts": "The blank only adds HfO₂ to HfO₂, which should shift nothing, yet its vacuum step lies 0.26 ± 0.05 V from that of the stack with no layer, for an unknown cause. So the zero of these shifts is unsure by about that much, and those from the blank were mostly more negative than the measured ones. This layer's mean shift is negative from the blank and positive from the stack with no layer, so the calculation doesn't show which way it moves a threshold.", "threshold_shift_of_all_cells_V": {"mean": -0.101, "standard_error": 0.06, "cells": 127, "mean_from_the_stack_with_no_layer": 0.162}, "r2SCAN": {"vacuum_step_hafnia_less_silica_eV": -1.715, "slab_gap_eV": 3.262, "highest_filled_state_shares": {"O": 0.93, "Si": 0.0, "Hf": 0.03, "Ti": 0.01, "Nb": 0.04}, "lowest_empty_state_shares": {"O": 0.23, "Si": 0.0, "Hf": 0.04, "Ti": 0.59, "Nb": 0.14}, "threshold_shift_V": -0.191, "largest_force_left_eV_per_angstrom": 0.099, "dopants": {"Nb": {"effective_coordination_number": 4.77, "oxygen_bond_angstrom": 1.938, "share_of_its_oxygens_on_Si": 0.2, "share_of_its_oxygens_on_Hf": 0.65}, "Ti": {"effective_coordination_number": 4.64, "oxygen_bond_angstrom": 1.893, "share_of_its_oxygens_on_Si": 0.06, "share_of_its_oxygens_on_Hf": 0.72}}, "Si_O_Si_bridges": 45, "oxygens_on_one_Si": 6, "O_O_bonds": 0}, "structure_from_the_learned_potentials": {"cell_angstrom": [10.5, 10.5, 30.0], "elements": "O O O O O Si O Si O O O O Si O Si O Si O Si O O O O Si O Si Si Si O Si O O O Si O Si Si O Si Si O O Si O O Si O Si O O O O O O O Si Si O O O O Si O O O O O O Si O O Si O Hf O O O O Hf Hf O O Hf O O Hf O O Hf O Hf O O O O O Hf O Hf O O O O O O O Hf O O O Hf Hf Hf O O Hf O Hf Hf O O O Hf Hf Hf O O O O O O Hf Hf Hf O O Hf O O O O O O Hf O O Ti O Nb Nb O O O O O O O Ti O O O Ti O Nb O O O Ti O Nb", "tags": "00010111010101100110000000010110111000000010110111001100010111111011110112222121121122112121222212112222122121122112121222111122211211121111121211111111111111111111111111", "positions_angstrom": [[1.98, 3.914, 8.214], [7.871, 2.614, 8.332], [5.545, 5.747, 6.836], [4.787, 7.843, 10.354], [4.013, 0.08, 6.256], [2.239, 2.135, 11.607], [3.431, 5.485, 10.471], [0.761, 4.678, 11.951], [9.98, 6.447, 5.454], [8.139, 3.057, 12.816], [4.756, 4.007, 8.604], [3.656, 2.304, 15.732], [0.583, 4.335, 8.944], [6.822, 9.432, 10.44], [3.969, 8.73, 11.444], [0.914, 9.46, 9.194], [7.845, 2.907, 6.717], [1.07, 3.114, 12.171], [2.045, 10.492, 9.769], [8.814, 4.104, 6.196], [8.344, 1.584, 5.882], [6.611, 7.559, 8.513], [1.002, 4.284, 5.8], [5.262, 9.753, 6.872], [1.362, 9.98, 6.68], [8.335, 0.04, 6.404], [10.143, 5.045, 6.295], [8.25, 1.524, 12.308], [5.351, 8.254, 6.249], [5.724, 4.933, 12.573], [9.214, 0.662, 13.295], [2.798, 0.661, 8.508], [9.814, 5.075, 12.536], [6.62, 9.698, 12.044], [3.153, 1.521, 12.788], [9.176, 7.733, 6.093], [5.084, 4.227, 7.034], [10.095, 8.07, 7.389], [2.203, 3.553, 6.626], [0.196, 9.522, 7.745], [6.27, 3.27, 6.466], [4.989, 9.603, 8.459], [5.88, 4.816, 15.503], [9.394, 0.018, 7.659], [8.686, 1.56, 10.73], [4.211, 4.087, 10.14], [2.123, 1.965, 6.321], [3.187, 6.178, 11.932], [6.798, 0.784, 12.353], [5.418, 4.02, 11.255], [6.756, 10.362, 6.743], [8.835, 9.25, 5.475], [2.829, 7.751, 12.004], [5.091, 9.302, 12.465], [10.26, 2.956, 9.116], [2.582, 0.539, 6.908], [6.294, 7.138, 6.966], [3.214, 9.894, 10.68], [7.734, 7.048, 6.285], [4.592, 6.072, 12.72], [8.39, 4.146, 10.455], [8.401, 4.47, 12.049], [7.226, 5.521, 12.379], [1.944, 5.483, 12.685], [1.369, 1.064, 10.752], [10.331, 5.324, 7.897], [3.211, 2.882, 10.535], [0.762, 5.052, 10.365], [8.761, 2.771, 9.663], [5.704, 4.21, 14.009], [3.7, 4.014, 6.218], [5.848, 8.626, 9.435], [0.157, 7.243, 18.862], [1.734, 7.349, 23.018], [5.231, 0.666, 24.546], [10.483, 0.98, 22.719], [5.23, 3.473, 24.484], [5.21, 4.917, 20.871], [8.734, 2.099, 23.013], [3.135, 3.658, 17.125], [4.494, 4.803, 16.285], [1.731, 0.666, 24.541], [3.457, 3.665, 20.452], [7.289, 9.237, 15.462], [5.235, 8.726, 24.492], [5.234, 7.35, 23.022], [1.761, 7.64, 20.869], [5.212, 10.088, 20.713], [3.484, 10.015, 24.117], [10.249, 10.022, 18.686], [10.485, 10.017, 24.115], [6.875, 2.311, 19.015], [3.483, 0.981, 22.726], [8.734, 5.914, 24.543], [5.229, 5.913, 24.546], [6.987, 8.758, 22.541], [1.716, 0.975, 18.818], [10.483, 6.233, 22.724], [8.637, 1.067, 19.187], [5.274, 7.544, 20.882], [1.732, 5.913, 24.539], [3.483, 6.233, 22.723], [1.73, 3.474, 24.478], [6.983, 6.234, 22.73], [9.978, 3.471, 15.456], [3.477, 3.503, 22.528], [10.481, 4.762, 24.108], [6.92, 10.315, 18.82], [10.483, 8.754, 22.537], [8.727, 4.938, 20.669], [10.417, 3.651, 20.372], [3.479, 4.763, 24.11], [5.232, 2.099, 23.017], [8.62, 2.376, 20.863], [1.227, 1.385, 14.692], [6.985, 10.016, 24.122], [5.114, 2.343, 20.861], [1.732, 2.098, 23.01], [7.009, 8.939, 20.371], [1.736, 8.724, 24.487], [8.732, 3.475, 24.482], [10.478, 3.504, 22.525], [0.027, 8.903, 16.942], [3.457, 8.899, 20.423], [10.475, 8.854, 20.387], [1.76, 10.096, 20.359], [6.981, 3.507, 22.53], [6.983, 0.984, 22.732], [8.735, 8.726, 24.495], [1.574, 4.929, 20.057], [3.713, 10.202, 18.604], [6.981, 4.764, 24.114], [7.014, 3.764, 20.458], [5.287, 0.994, 19.289], [8.708, 7.602, 20.688], [8.738, 0.667, 24.543], [8.654, 6.251, 18.961], [1.865, 2.47, 20.884], [1.366, 2.476, 17.258], [3.602, 7.382, 19.006], [6.78, 5.13, 18.952], [3.492, 8.757, 22.536], [10.025, 8.302, 14.918], [8.734, 7.352, 23.023], [9.712, 0.063, 15.929], [5.097, 8.535, 16.909], [3.272, 9.224, 16.88], [6.393, 6.395, 15.593], [1.95, 6.336, 18.702], [8.829, 9.566, 14.384], [1.784, 5.243, 17.272], [3.412, 9.919, 15.241], [7.777, 8.914, 12.87], [8.721, 10.097, 20.677], [0.023, 1.895, 19.412], [3.546, 2.325, 18.758], [9.685, 4.384, 18.539], [0.119, 1.8, 16.061], [8.545, 5.838, 16.957], [8.646, 8.252, 17.495], [1.633, 10.388, 17.114], [2.984, 1.12, 14.578], [1.934, 7.926, 17.068], [6.825, 7.881, 16.703], [6.993, 3.821, 16.165], [3.789, 4.947, 18.83], [8.998, 2.066, 17.347], [5.248, 6.15, 19.505], [6.691, 7.49, 18.801], [8.776, 3.948, 16.786]]}, "structure_after_r2SCAN": {"cell_angstrom": [10.5, 10.5, 30.0], "elements": "O O O O O Si O Si O O O O Si O Si O Si O Si O O O O Si O Si Si Si O Si O O O Si O Si Si O Si Si O O Si O O Si O Si O O O O O O O Si Si O O O O Si O O O O O O Si O O Si O Hf O O O O Hf Hf O O Hf O O Hf O O Hf O Hf O O O O O Hf O Hf O O O O O O O Hf O O O Hf Hf Hf O O Hf O Hf Hf O O O Hf Hf Hf O O O O O O Hf Hf Hf O O Hf O O O O O O Hf O O Ti O Nb Nb O O O O O O O Ti O O O Ti O Nb O O O Ti O Nb", "tags": "00010111010101100110000000010110111000000010110111001100010111111011110112222121121122112121222212112222122121122112121222111122211211121111121211111111111111111111111111", "positions_angstrom": [[1.98, 3.914, 8.214], [7.871, 2.614, 8.332], [5.545, 5.747, 6.836], [4.744, 7.828, 10.329], [4.013, 0.08, 6.256], [2.201, 2.112, 11.619], [3.405, 5.451, 10.465], [0.742, 4.67, 11.95], [9.98, 6.447, 5.454], [8.144, 2.984, 12.839], [4.756, 4.007, 8.604], [3.388, 2.061, 15.844], [0.583, 4.335, 8.944], [6.775, 9.417, 10.44], [3.919, 8.707, 11.419], [0.914, 9.46, 9.194], [7.845, 2.907, 6.717], [1.037, 3.105, 12.163], [2.03, 10.499, 9.762], [8.814, 4.104, 6.196], [8.344, 1.584, 5.882], [6.611, 7.559, 8.513], [1.002, 4.284, 5.8], [5.262, 9.753, 6.872], [1.362, 9.98, 6.68], [8.335, 0.04, 6.404], [10.143, 5.045, 6.295], [8.222, 1.458, 12.306], [5.351, 8.254, 6.249], [5.682, 4.884, 12.573], [9.112, 0.555, 13.328], [2.798, 0.661, 8.508], [9.796, 5.048, 12.547], [6.536, 9.68, 12.027], [3.008, 1.455, 12.855], [9.176, 7.733, 6.093], [5.084, 4.227, 7.034], [10.095, 8.07, 7.389], [2.203, 3.553, 6.626], [0.196, 9.522, 7.745], [6.27, 3.27, 6.466], [4.989, 9.603, 8.459], [5.545, 4.682, 15.48], [9.394, 0.018, 7.659], [8.683, 1.522, 10.733], [4.197, 4.06, 10.136], [2.123, 1.965, 6.321], [3.172, 6.152, 11.922], [6.75, 0.757, 12.335], [5.419, 4.008, 11.229], [6.756, 10.362, 6.743], [8.835, 9.25, 5.475], [2.789, 7.72, 11.978], [5.016, 9.289, 12.459], [10.26, 2.956, 9.116], [2.582, 0.539, 6.908], [6.294, 7.138, 6.966], [3.185, 9.893, 10.679], [7.734, 7.048, 6.285], [4.595, 6.072, 12.684], [8.372, 4.105, 10.488], [8.388, 4.407, 12.087], [7.205, 5.428, 12.478], [1.941, 5.45, 12.69], [1.335, 1.062, 10.738], [10.331, 5.324, 7.897], [3.217, 2.846, 10.577], [0.748, 5.054, 10.368], [8.761, 2.748, 9.67], [5.505, 4.101, 13.966], [3.7, 4.014, 6.218], [5.821, 8.609, 9.426], [-0.188, 7.131, 18.872], [1.355, 7.253, 23.023], [4.853, 0.57, 24.55], [10.105, 0.883, 22.724], [4.852, 3.377, 24.488], [4.819, 4.821, 20.884], [8.356, 2.003, 23.018], [2.795, 3.516, 17.116], [4.11, 4.622, 16.174], [1.353, 0.57, 24.546], [3.072, 3.567, 20.452], [7.061, 9.042, 15.426], [4.856, 8.63, 24.497], [4.856, 7.254, 23.027], [1.397, 7.547, 20.883], [4.848, 9.996, 20.74], [3.106, 9.919, 24.122], [9.915, 9.929, 18.703], [10.107, 9.921, 24.12], [6.513, 2.201, 19.027], [3.104, 0.884, 22.73], [8.355, 5.818, 24.548], [4.85, 5.816, 24.55], [6.609, 8.662, 22.545], [1.342, 0.849, 18.81], [10.105, 6.136, 22.728], [8.277, 0.966, 19.184], [4.903, 7.449, 20.883], [1.353, 5.817, 24.544], [3.104, 6.137, 22.728], [1.351, 3.377, 24.483], [6.604, 6.138, 22.735], [9.626, 3.411, 15.46], [3.098, 3.407, 22.533], [10.102, 4.666, 24.113], [6.55, 10.208, 18.835], [10.104, 8.657, 22.542], [8.355, 4.83, 20.68], [10.055, 3.547, 20.376], [3.101, 4.667, 24.114], [4.854, 2.003, 23.021], [8.258, 2.272, 20.863], [0.967, 1.289, 14.713], [6.606, 9.92, 24.126], [4.743, 2.249, 20.863], [1.354, 2.002, 23.014], [6.642, 8.839, 20.371], [1.358, 8.628, 24.492], [8.354, 3.379, 24.487], [10.1, 3.408, 22.53], [-0.284, 8.774, 16.983], [3.091, 8.791, 20.43], [10.118, 8.749, 20.398], [1.409, 9.996, 20.364], [6.603, 3.411, 22.535], [6.605, 0.888, 22.737], [8.356, 8.629, 24.5], [1.216, 4.823, 20.045], [3.388, 10.063, 18.617], [6.603, 4.668, 24.119], [6.638, 3.649, 20.466], [4.92, 0.882, 19.307], [8.348, 7.503, 20.706], [8.36, 0.571, 24.548], [8.287, 6.156, 18.991], [1.48, 2.384, 20.899], [1.006, 2.337, 17.223], [3.243, 7.26, 19.013], [6.406, 5.012, 18.979], [3.114, 8.661, 22.54], [9.808, 8.188, 14.967], [8.356, 7.256, 23.028], [9.41, -0.044, 15.971], [4.815, 8.398, 16.909], [2.975, 9.063, 16.903], [6.018, 6.259, 15.587], [1.604, 6.215, 18.653], [8.63, 9.447, 14.391], [1.432, 5.095, 17.245], [3.093, 9.746, 15.259], [7.647, 8.836, 12.851], [8.359, 9.998, 20.67], [-0.34, 1.802, 19.399], [3.157, 2.205, 18.776], [9.331, 4.3, 18.538], [-0.233, 1.721, 15.999], [8.103, 5.763, 16.992], [8.321, 8.149, 17.543], [1.338, 10.214, 17.146], [2.722, 0.969, 14.613], [1.602, 7.762, 17.097], [6.544, 7.728, 16.688], [6.632, 3.703, 16.209], [3.445, 4.821, 18.797], [8.635, 1.984, 17.333], [4.888, 6.042, 19.515], [6.352, 7.378, 18.824], [8.422, 3.857, 16.805]]}, "run_times": ["melt and quench of 2 cells with the learned potential PET-MAD, 64 runs (170 atoms): 3,146 to 6,176 s each on 4 vCPUs (AMD EPYC, Intel Xeon).", "r²SCAN relaxation, 128 runs (170 atoms): 121 to 944 s each on 16 vCPUs (AMD EPYC, Intel Xeon).", "HSE06 single point, 4 runs (170 atoms): 525 to 1,645 s each on 16 vCPUs (AMD EPYC, Intel Xeon)."]}